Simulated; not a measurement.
{"step": "MoO2Cl2* → MoO2Cl* + Cl*", "covered_by": "I*, 8 in the cell, or 5.9 a nm²", "face": "Mo₃Si(110)", "about": "Part of a network of reactions for the thermal atomic layer deposition of Mo3Si on itself. The slab was cut from the crystal at rev-vdW-DF2's lattice (a = 4.891 Å), and is 6.7 Å thick, with its lowest 44% of atoms held and Si outermost. In rev-vdW-DF2 it had the lowest surface energy of 15 endings of 5 low-index faces that aren't polar, each in its smallest cell, at chemical potentials midway between those of the film's equilibria with its two neighbouring solids. In rev-vdW-DF2's tests of this slab with Cl, CO and an adatom, a finer k-mesh than the energies' moved an energy of adsorption by up to 0.008 eV (0.5%), a wider cell (where the site was the same) by 0.005 eV (0.3%), and more held layers by 0.05 eV (3.1%), where the percentages are of those energies' mean size.", "method": "Plane-wave PAW DFT in our DFT code. rev-vdW-DF2 made the structures and vibrations, from starts that learned potentials proposed, and r²SCAN+rVV10, optB88-vdW and RPBE are single points on those structures. optB88-vdW is close kin to rev-vdW-DF2, so their agreement shows little. RPBE has no dispersion, so it binds large fragments too weakly, to the slab and to each other. A star marks what is adsorbed. Energies are electronic, with no zero-point energy unless they say so. PET-MAD ran with D3 dispersion. The slab is Mo48Si24, with its lowest 32 atoms held, in a cell of 1.35 nm² by 27.5 Å, with a dipole correction. Its k-mesh is 2×2 shifted for structures and 3×3 shifted for energies, which are extrapolated from a Gaussian smearing of 0.2 eV. Each energy had a search for lower electronic states. rev-vdW-DF2's also tested for a magnet, and the other methods have spin only where it found one. In a bond or a structure the slab's atoms are marked (s) and the layer's (l), and z is from the slab's highest atom under the layer alone. Atoms count as bonded within 1.22 times the sum of their covalent radii plus 0.1 Å, and hollows of different stacking aren't told apart. Wavenumbers are with the slab held still, so by the reduced mass the stretch of a bond to one of its atoms is too low, by up to about half where that atom is much the lighter. The layer is held still too, so the stretch of a heavy atom's bond to one of its light atoms can be several times too low. The layer's copies are spectators, and whatever the equation names is added to them. Every structure has that same count, which stay whole on the slab but are arranged anew, and its energy is taken against the layer alone, as its own search arranged it, which needn't be the lowest way. What is added can squeeze the spectators into the rest of a small cell, which can cost more than on a wide face at this coverage. Only a metal atom that is added, bare or in a complex, may bond to spectators, and not if one of its ligands is their like. Any other bond to one counts as another species, and so as another step. Whether such a layer would form, or last at a process's temperature, isn't tested here. Each reactant and product is at its lowest found, in a cell of its own with the whole layer. But MoO2Cl2* was sought by landing the free molecule, so a lower form may lie behind a barrier. A path may pass through such a form, and the values still count from the given one.", "the_layer_alone_in_rev-vdW-DF2": {"copies_by_their_bonds": {"I to 1 Mo and 1 Si": 8}}, "search": "The learned potential PET-MAD began 18 scans and 40 guesses with the bonds half made, tried tops in 112 further arrangements of the spectators, and refined the lowest. Another search began from a low pose of MoO2Cl2* that DFT had relaxed. DFT tried only the lowest few paths, and a lower one may exist. Moves between sites, of the spectators too, are taken to be faster than the step.", "known_errors": ["Against 15 barriers of small molecules on Ru, Rh, Ir and NiAl, derived from measurements (three are those of functionals that match molecular beams, one of them RPBE), the mean absolute error was 0.41 eV (46% of the mean size) in rev-vdW-DF2, 0.50 (55%) in r²SCAN+rVV10, 0.35 (39%) in optB88-vdW and 0.16 (18%) in RPBE. On average rev-vdW-DF2 put the 7 from the gas 0.56 eV (77%) too low, the 5 splittings on the surface 0.29 eV (31%) too low and the 3 recombinations 0.28 eV (22%) too high. In rev-vdW-DF2, 29 differences between them of over 0.2 eV (0.87 on average) were 58% off, and 86% had the right sign. So rev-vdW-DF2 missed our pass mark (0.2 eV and 25%, with differences under 50% off and 85% right in sign). RPBE met it. Trends between faces are barely tested. No measured case had a halogen, a precursor or a large ligand, or was on Mo or a silicide.", "In all 26 whole reactions that were checked against tabulated enthalpies (of metal halides, carbonyls and RuO₄), all four methods put the way from the gaseous precursor to the film too far uphill, by a mean 1.6 to 1.9 eV a molecule (47% to 57% of the mean size). Their spread doesn't show this error, and how it's shared among the steps is unknown.", "That check is of clean faces. Among spectators only two values were checked, water's binding among O on Ru and CO's barrier to burning among O on Rh (with 0.44 of a layer, against the measured 0.5), and the mean absolute error was 0.18 eV (20% of the mean size) in rev-vdW-DF2, 0.33 (37%) in r²SCAN+rVV10, 0.18 (21%) in optB88-vdW and 0.27 (30%) in RPBE. These are too few for a pass.", "A lower arrangement may exist. A fragment that is no step's reactant has seldom had such a start.", "Of 161 random states and tops on covered faces, a search twice as long from another seed found one lower by over 0.1 eV for 29 (18%), by 1.12 eV at most, and only a higher one for 25. It found one for 1 of the 2 that had none.", "In 14 random cases with no spin in the narrower cells, VASP's r²SCAN+rVV10 gave the saddles' heights over their two ends within 0.008 eV of this program's on average (1.0% of their mean size), and 0.04 eV at worst."], "outcome": "The top is a saddle that was converged on DFT's forces, with a negative curvature along its mode. DFT relaxations from its two sides gave the structures before and after it. Those could stop at 0.05 eV/Å, so either may be a shelf and no true minimum.", "top_above_the_reactants_eV": {"covered": {"r²SCAN+rVV10": 1.07, "optB88-vdW": 1.16, "RPBE": 1.37}, "clean": {"rev-vdW-DF2": 0.3, "r²SCAN+rVV10": 0.3, "optB88-vdW": 0.32, "RPBE": -0.01}}, "top_above_the_free_molecule_eV": {"covered": {"r²SCAN+rVV10": 0.29, "optB88-vdW": 0.42, "RPBE": 2.87, "signs": "agree"}, "clean": {"rev-vdW-DF2": -2.67, "r²SCAN+rVV10": -2.89, "optB88-vdW": -2.64, "RPBE": -0.98}}, "rise_of_the_top_from_the_clean_face_eV": {"r²SCAN+rVV10": 3.18, "optB88-vdW": 3.06, "RPBE": 3.85, "signs": "agree"}, "entrance": "PET-MAD pressed the molecule through the layer onto the slab and lifted it off in several ways, and DFT relaxed only the highest point of the lowest one or two, with the height of its centre held and springs that keep its bonds from stretching far, which can raise it. A point whose layer then moved by over 0.8 Å is passed over, so the easiest way in may be lower. It lay 1.7 Å from the slab, and at 0.03 eV against the free molecule in rev-vdW-DF2. So no clear barrier over the gas was seen, but the potential may hide one further in. In rev-vdW-DF2 it takes 2.4 eV/Å to hold it there, so it's on a steep slope, and the top lies elsewhere.", "rates": {"about": "By transition-state theory, at kT/h over the highest in free energy of the top and the two sides, with no tunnelling, diffusion or count of equivalent paths. Where two fragments meet, a constant is per site, and is to be multiplied by both coverages. The adsorbate's atoms vibrate harmonically on a rigid slab, with imaginary modes and those under 50 cm⁻¹ raised to that, which understates the entropy of what is loosely bound. They leave out the layer's own vibrations and the entropy of its arrangements. The products apart have no energy here, so no rise to them is counted.", "°C": [200, 300, 400], "forward": {"rev-vdW-DF2_zero_point_change_to_the_top_eV": -0.01, "rev-vdW-DF2_prefactor_over_the_top_at_300_°C_per_s": "2.4e+12", "log10_rate_constant_per_s": {"rev-vdW-DF2": [1.4, 3.4, 4.7], "r²SCAN+rVV10": [1.1, 3.0, 4.4], "optB88-vdW": [0.1, 2.3, 3.8], "RPBE": [-2.1, 0.5, 2.2], "range": [3.5, 2.9, 2.5], "range_without_RPBE": [1.3, 1.1, 0.9]}}, "from_the_gas": {"about": "Of an ideal gas that is trapped at every collision, and then either leaves or takes this step, on 15 sites a nm². It assumes a free way to where the path begins, which may be a ready hole in the layer, so the real chance may be orders of magnitude lower.", "collisions_per_site_and_s_at_10_Pa": [5700.0, 5200.0, 4800.0], "log10_chance_per_collision_if_the_way_in_is_free": {"rev-vdW-DF2": [-11.0, -10.1, -9.4], "r²SCAN+rVV10": [-10.0, -9.2, -8.7], "optB88-vdW": [-11.4, -10.4, -9.7], "RPBE": [-37.4, -31.9, -28.0], "range": [27.4, 22.7, 19.3], "range_without_RPBE": [1.4, 1.2, 1.0]}}}, "in_rev-vdW-DF2": {"apart": {"MoO2Cl2*": "Mo to 2 Si; Cl to 1 Mo; O to 1 Si (×2); Mo to a spectator's I", "Cl*": "Cl to 1 Si"}, "along_the_path": {"before": {"eV_against_the_top_on_the_structures_mesh": -0.21, "parting_Mo1–Cl2_Å": 2.46, "bonded": "Mo to 2 Mo and 2 Si; Cl to 1 Mo; O to 1 Mo and 1 Si; O to 1 Si; Mo to a spectator's I"}, "top": {"eV_against_the_top_on_the_structures_mesh": 0.0, "parting_Mo1–Cl2_Å": 3.03, "bonded": "Mo to 2 Mo and 2 Si; Cl to 1 Mo; O to 1 Mo and 1 Si; O to 1 Si; Mo to a spectator's I"}, "after": {"eV_against_the_top_on_the_structures_mesh": -0.2, "parting_Mo1–Cl2_Å": 3.7, "bonded": "Mo to 3 Mo and 2 Si; Cl to 1 Mo; O to 1 Mo and 1 Si; O to 1 Si; Mo to a spectator's I"}}, "at_the_top": {"bonds_to_the_slab_Å": {"Mo1–Si(s)": [2.62, 2.68], "Mo1–Mo(s)": [2.75, 2.8], "Cl2–Mo(s)": [2.38], "O4–Si(s)": [1.7], "O4–Mo(s)": [2.09], "O5–Si(s)": [1.7]}, "own_bonds_Å": {"Mo1–Cl3": 2.36, "Mo1–O4": 2.14, "Mo1–O5": 1.88}, "bader_charge_e": -2.34, "bader_charges_e": {"Mo1": 1.31, "Cl2": -0.52, "Cl3": -0.49, "O4": -1.36, "O5": -1.27}, "work_function_eV": {"the_layer_alone": 4.83, "with_it": 5.18}, "wavenumbers_cm-1": "48i 61 105 134 143 167 174 270 295 304 386 443 540 601 626", "to_the_nearest_spectators_Å": ["Mo1–I(l) 2.81", "O5–I(l) 2.91", "O4–I(l) 3.17"], "structure_Å": "Mo1 0.00 0.00 1.27; Cl2 0.04 -2.98 1.79; Cl3 1.18 -0.46 3.26; O4 1.68 1.30 1.07; O5 -1.68 -0.74 1.67; Mo(s) 0.08 -0.49 -1.44; Mo(s) 0.47 2.24 -0.35; Si(s) 2.28 0.14 -0.01; Si(s) -2.08 -1.21 0.09; Mo(s) -0.25 -3.16 -0.57; I(l) -0.87 2.42 2.41; I(l) -4.28 0.50 2.10; I(l) 4.49 2.37 2.07"}}, "notes": ["MoO2Cl2* is bound differently on the clean face (Mo to 3 Mo and 3 Si; Cl to 1 Mo (×2); O to 1 Mo and 1 Si (×2)), so the two faces' values are of unlike states.", "In RPBE the reactant lies above the free molecule at this structure, so barriers and rates from that state mean little there."], "doubts": ["Some of these results are doubtful; see the notes after them."], "notes_on_the_results": {"doubts": ["On PET-MAD 12 of 112 starts of MoO2Cl2* on the clean face broke up, so it may split as it lands. Its state is only the lowest that stayed whole."]}, "run_times": ["a search for a fragment's layers with the learned potential PET-MAD (84 atoms): 1,198 s on 16 vCPUs (AMD EPYC).", "anneals by molecular dynamics, and relaxations with a learned potential, and not DFT (80 atoms): 90 s on one shared H100.", "relaxations with a learned potential, and not DFT (80 atoms): 1 s on one shared H100.", "rev-vdW-DF2 relaxation of a slab in our DFT code, 4 runs (80 atoms): 91 to 132 s each on 16 vCPUs (AMD EPYC).", "rev-vdW-DF2 single point on a slab in our DFT code, with a search for lower electronic states, 4 runs (80 to 85 atoms): 63 to 414 s each on 16 vCPUs (AMD EPYC, Intel Xeon).", "a search for a fragment's poses with the learned potential PET-MAD (77 atoms): 791 s on 16 vCPUs (AMD EPYC).", "a search for a step's saddles with the learned potential PET-MAD, 3 runs (77 to 85 atoms): 456 to 2,196 s each on 16 vCPUs (AMD EPYC, Intel Xeon).", "a search for a fragment's poses among spectators with the learned potential PET-MAD (85 atoms): 645 s on 16 vCPUs (AMD EPYC).", "rev-vdW-DF2 search for a saddle and its ends in our DFT code, with the learned potential PET-MAD choosing the steps, 2 runs (85 atoms): 1,204 to 2,178 s each on 16 vCPUs (Intel Xeon).", "r²SCAN+rVV10 single point on a slab in our DFT code, with a search for lower electronic states, 2 runs (80 to 85 atoms): 178 to 249 s each on 16 vCPUs (AMD EPYC).", "optB88-vdW single point on a slab in our DFT code, with a search for lower electronic states, 2 runs (80 to 85 atoms): 54 to 69 s each on 16 vCPUs (AMD EPYC).", "RPBE single point on a slab in our DFT code, with a search for lower electronic states, 2 runs (80 to 85 atoms): 48 to 79 s each on 16 vCPUs (AMD EPYC, Intel Xeon).", "rev-vdW-DF2 force constants of an adsorbate by finite differences in our DFT code (85 atoms): 542 s on 16 vCPUs (AMD EPYC)."]}